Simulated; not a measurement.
{"formula": "La2Co3IrP4", "space_group": "P-4m2", "property": "relaxed structure and formation energy", "method": {"name": "r²SCAN", "program": "dft", "known_error": "On magnetic metals in our tests, it missed measured formation enthalpies by 0.08 eV per atom and volumes by 2% on average. Its competing phases and elements may have used any of our builds. Put on one zero, their energies agreed within 0.13 meV per atom in nine of ten, but about one magnetic run in fifty ended in another state."}, "notes": ["A learned potential took the relaxation's first steps, and DFT finished it. No distortion of lower symmetry was looked for, except any that an order of spins or orbitals brings, so the crystal may be unstable against one.", "The values with spin–orbit coupling rest on a further run, with no atom moved and the spins started along c. All the others leave it out.", "The hull is built from a list of measured and predicted phases of these elements, in the same method. Most of those were relaxed by a learned potential and then loosely by DFT, which in a few left the potential's cell as it was.", "In our tests the cohesive energies of 22 transition metals missed by 0.4 eV per atom on average, and a compound carries its elements' errors in proportion.", "The states at the Fermi level are averaged over about 0.1 eV.", "A label such as Co1 counts that element's sites, in the structure's order.", "Our list of phases has no other structure of this formula, so none was compared.", "r²SCAN puts the magnetic metals Cr, Fe and Co too low in energy beside many of their compounds, so one that has been made can seem unstable, most of all where that element is among its competing phases. In our tests, the formation energies of CoSb, Co₂P, Zr₂Co, HfCo₂, FeGe, FeSi and Cr₃Si lay about 0.1 to 0.2 eV per atom above measured ones, but those of Pt's alloys with Cr or Fe (CrPt₃, FePt, FePt₃ and Fe₃Pt) lay about as far below.", "r²SCAN can give a metal moments that are too large, or that the real one lacks, and can choose the wrong order."], "structure": {"cell": {"a": 4.081, "c": 9.32}, "sites": [["La", "2g", 0, 0.5, 0.262], ["Co", "1a", 0, 0, 0], ["Co", "2g", 0, 0.5, 0.6064], ["Ir", "1b", 0.5, 0.5, 0], ["P", "1c", 0.5, 0.5, 0.5], ["P", "1d", 0, 0, 0.5], ["P", "2g", 0, 0.5, 0.8641]], "relaxed_in": "r²SCAN", "before_relaxation": {"source": "a calculated one from the Alexandria database", "space_group": "P-4m2", "cell": {"a": 4.069, "c": 9.384}, "sites": [["La", "2g", 0, 0.5, 0.262], ["Co", "1a", 0, 0, 0], ["Co", "2g", 0, 0.5, 0.608], ["Ir", "1b", 0.5, 0.5, 0], ["P", "1c", 0.5, 0.5, 0.5], ["P", "1d", 0, 0, 0.5], ["P", "2g", 0, 0.5, 0.8603]]}}, "values": {"formation_energy_eV_per_atom": -0.991, "energy_above_hull_meV_per_atom": 54, "cohesive_energy_eV_per_atom": 5.26, "band_gap_eV": 0.0, "states_at_fermi_level_per_eV_per_atom": 0.47, "unenhanced_sommerfeld_coefficient_mJ_per_K2_per_mol_of_atoms": 1.1, "density_g_per_cm3": 8.25, "volume_Å3_per_atom": 15.52, "magnetic_order": "antiferromagnetic", "kind_of_order_is_decided_in_this_method": true, "net_moment_μB_per_formula_unit": 0.0, "formation_energy_with_spin_orbit_eV_per_atom": -0.989, "band_gap_with_spin_orbit_eV": 0.0, "states_at_fermi_level_with_spin_orbit_per_eV_per_atom": 0.47, "dimensions_of_bonding": 3, "is_polar": false, "nearest_neighbours_Å": {"Co–P": 2.27, "Ir–P": 2.4, "La–P": 3.01}, "neighbours": {"La": "8 P (4 at 3.01 and 4 at 3.12 Å), 7 Co (4 at 3.13, 2 at 3.18 and 1 at 3.21 Å) and 2 Ir at 3.18 Å [1 more P at 3.71 Å]", "Co1": "4 P at 2.40 Å, 4 Ir at 2.89 Å and 4 La at 3.18 Å [CoP₄ tetrahedron, angles 106 to 116°]", "Co2": "5 P (4 at 2.27 and 1 at 2.40 Å) and 5 La (4 at 3.13 and 1 at 3.21 Å) [distorted CoP₅ square pyramid]", "Ir": "4 P at 2.40 Å, 4 Co at 2.89 Å and 4 La at 3.18 Å [IrP₄ tetrahedron, angles 106 to 116°]", "P1 and P2": "4 Co at 2.27 Å and 4 La at 3.01 Å", "P3": "3 Co at 2.40 Å, 2 Ir at 2.40 Å and 4 La at 3.12 Å"}, "shortest_distances_of_other_pairs_Å": {"Co–Co": 3.5}, "lowest_mixture_of_other_formulas": [{"formula": "LaCo2P2", "space_group": "I4/mmm", "share_of_atoms": 0.75, "formation_energy_eV_per_atom": -1.01, "structure_is_from": "the Materials Project"}, {"formula": "LaIr2P2", "space_group": "C2", "share_of_atoms": 0.25, "formation_energy_eV_per_atom": -1.153, "structure_is_from": "our own calculations"}], "energy_above_that_mixture_meV_per_atom": 54}, "notes_on_the_results": {"notes": ["Through its 8 P, La shares faces with 4 La and 5 Co, edges with 4 La, 2 Co and 2 Ir, and corners with 4 La, 8 Co and 4 Ir. Through its 4 P, Co1 shares edges with 4 La and 4 Ir, and corners with 8 La and 8 Co (Co–P–Co 116 to 122°). Through its 5 P, Co2 shares faces with 5 La, edges with 4 Co, and corners with 4 La, 6 Co (Co–P–Co 122 to 128°) and 2 Ir. Through its 4 P, Ir shares edges with 4 La and 4 Co, and corners with 8 La, 4 Co and 4 Ir (Ir–P–Ir 116°).", "The formation energy is relative to double hcp La, ferromagnetic fcc Co (lower in r²SCAN than its usual form), fcc Ir and black P (measured enthalpies usually start from red P or else from white P, which lies higher)."]}, "run_times": {"relaxation_and_ground_state": ["The learned potential PET-OMat, first guess at the structure, which DFT may not use (10 atoms): 11 s on 4 vCPUs (AMD EPYC).", "r²SCAN single point, 9 runs (10 atoms): from 12 s (64 k-points, spin-polarised) to 48 s (576 k-points, spin-polarised) on 4 vCPUs (AMD EPYC), summing to 3.8 min.", "r²SCAN single point, 8 runs (spin-polarised): from 16 s (20 atoms, 150 k-points, light settings) to 70 s (40 atoms, 144 k-points) on 16 vCPUs (AMD EPYC), summing to 4.0 min.", "r²SCAN relaxation, 3 runs (spin-polarised): from 19 s (10 atoms, 256 k-points, 5 steps) to 2.0 min (40 atoms, 144 k-points, 4 steps) on 16 vCPUs (AMD EPYC), summing to 3.3 min.", "r²SCAN relaxation (10 atoms, 256 k-points, 5 steps): 25 s on 4 vCPUs (AMD EPYC).", "r²SCAN single point with band energies (20 atoms, 288 k-points, bands at 87 k-points, spin-polarised): 74 s on 16 vCPUs (AMD EPYC).", "r²SCAN single point with density of states (20 atoms, 75 k-points, 600-point k-mesh for the density of states, spin-polarised): 28 s on 16 vCPUs (AMD EPYC).", "r²SCAN+SOC single point with density of states (20 atoms, 75 k-points, 600-point k-mesh for the density of states): 75 s on 16 vCPUs (AMD EPYC).", "Together these used 3.0 vCPU-hours."]}}